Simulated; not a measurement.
{"formula": "BaRhSn", "space_group": "P4/nmm", "property": "relaxed structure and formation energy", "method": {"name": "r²SCAN", "program": "dft", "known_error": "On alloys and other crystals with few anions or none in our tests, it missed measured formation enthalpies by 0.05 eV per atom and volumes by 1.5% on average. Its competing phases and elements may have used any of our builds. Put on one zero, their energies agreed within 0.13 meV per atom in nine of ten, but about one magnetic run in fifty ended in another state."}, "notes": ["The values with spin–orbit coupling rest on a further run, with no atom moved. All the others leave it out.", "The hull is built from a list of measured and predicted phases of these elements, in the same method. Most of those were relaxed by a learned potential and then loosely by DFT, which in a few left the potential's cell as it was.", "In our tests the cohesive energies of 22 transition metals missed by 0.4 eV per atom on average, and a compound carries its elements' errors in proportion.", "The states at the Fermi level are averaged over about 0.1 eV.", "The formation energy is relative to bcc Ba, fcc Rh and grey Sn.", "r²SCAN puts grey tin, the reference for Sn, about 0.1 eV per atom too far below white tin, the metal (against the real difference in Mehl et al., arXiv:2010.07168). So a metal's formation energy can be about 0.1 eV too high for each Sn atom, as our fit to measured intermetallics also finds, with a wide scatter. That changes its energy above the hull only where elemental Sn is a competing phase."], "structure": {"origin_choice": 2, "cell": {"a": 4.594, "c": 8.283}, "sites": [["Ba", "2c", 0.25, 0.25, 0.3116], ["Rh", "2a", 0.75, 0.25, 0], ["Sn", "2c", 0.25, 0.25, 0.8358]], "relaxed_in": "r²SCAN", "before_relaxation": {"source": "a calculated one from the Alexandria database", "space_group": "P4/nmm", "origin_choice": 2, "cell": {"a": 4.61, "c": 8.286}, "sites": [["Ba", "2c", 0.25, 0.25, 0.316], ["Rh", "2a", 0.75, 0.25, 0], ["Sn", "2c", 0.25, 0.25, 0.8319]]}}, "values": {"formation_energy_eV_per_atom": -0.642, "energy_above_hull_meV_per_atom": 32, "cohesive_energy_eV_per_atom": 4.22, "band_gap_eV": 0.0, "states_at_fermi_level_per_eV_per_atom": 0.86, "unenhanced_sommerfeld_coefficient_mJ_per_K2_per_mol_of_atoms": 2.03, "density_g_per_cm3": 6.82, "volume_Å3_per_atom": 29.14, "magnetic_order": "none", "list_of_orders": [{"order": "parallel spins", "energy_meV_per_magnetic_atom": -0.7}, {"order": "no moments", "energy_meV_per_magnetic_atom": 0}], "formation_energy_with_spin_orbit_eV_per_atom": -0.642, "band_gap_with_spin_orbit_eV": 0.0, "states_at_fermi_level_with_spin_orbit_per_eV_per_atom": 0.85, "dimensions_of_bonding": 3, "is_polar": false, "nearest_neighbours_Å": {"Rh–Sn": 2.67, "Ba–Rh": 3.46}, "neighbours": {"Ba": "4 Rh at 3.46 Å and 6 Sn (4 at 3.47, 1 at 3.94 and 1 at 4.34 Å)", "Rh": "4 Sn at 2.67 Å, 4 Rh at 3.25 Å and 4 Ba at 3.46 Å", "Sn": "4 Rh at 2.67 Å, 6 Ba (4 at 3.47, 1 at 3.94 and 1 at 4.34 Å) and 4 Sn at 4.24 Å"}, "lowest_mixture_of_other_formulas": [{"formula": "BaRh3Sn2", "space_group": "P6/mmm", "share_of_atoms": 0.667, "formation_energy_eV_per_atom": -0.59, "structure_is_from": "Alexandria"}, {"formula": "Ba2Sn", "space_group": "Pnma", "share_of_atoms": 0.333, "formation_energy_eV_per_atom": -0.769, "structure_is_from": "the Materials Project"}], "energy_above_that_mixture_meV_per_atom": 7}, "notes_on_the_results": {"notes": ["DFT reaches this structure both by itself and after a learned potential has taken the relaxation's first steps. No distortion of lower symmetry was looked for, except any that an order of spins or orbitals brings, so the crystal may be unstable against one.", "The crystal lies 32 meV per atom above another structure of this formula, one from OQMD in space group P2_1/c. That structure has a formation energy of −0.675 eV per atom and 29.3 Å³ per atom, and is listed with 12 atoms in its primitive cell. On its own mesh of k-points, that structure's gap is zero in r²SCAN.", "This is the lowest state found from seven collinear starts. The list's distances and energies, per Rh, are from rougher runs with fewer k-points, on the structure relaxed from parallel spins. With the two compared states relaxed and with the full k-points, the lowest of them loses its moments."]}, "run_times": {"relaxation_and_ground_state": ["The learned potential PET-MAD, first guess at the structure, which DFT may not use (6 atoms): 13 s on 4 vCPUs (AMD EPYC).", "r²SCAN single point, 13 runs: from 7 s (6 atoms, 192 k-points, light settings) to 65 s (6 atoms, 192 k-points, spin-polarised, light settings) on 4 vCPUs (Intel Xeon), summing to 5.1 min.", "r²SCAN single point, 2 runs (12 atoms, spin-polarised, light settings): 10 s (96 k-points) and 13 s (128 k-points) on 16 vCPUs (Intel Xeon).", "r²SCAN relaxation, 2 runs (6 atoms, 216 k-points, spin-polarised): 18 s (7 steps) and 21 s (8 steps) on 16 vCPUs (Intel Xeon).", "r²SCAN relaxation, 2 runs (6 atoms): 14 s (216 k-points, 2 steps) and 14 s (96 k-points, 4 steps) on 4 vCPUs (Intel Xeon).", "r²SCAN single point with band energies (6 atoms, 294 k-points, bands at 126 k-points): 18 s on 4 vCPUs (Intel Xeon).", "r²SCAN single point with density of states (6 atoms, 128 k-points, 1,024-point k-mesh for the density of states): 23 s on 4 vCPUs (Intel Xeon).", "r²SCAN+SOC single point with density of states (6 atoms, 128 k-points, 1,024-point k-mesh for the density of states): 12 s on 16 vCPUs (AMD EPYC).", "Together these used 46 vCPU-minutes."]}}